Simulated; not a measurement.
{"formula": "CuMoO4", "space_group": "P-1", "property": "band gap and magnetic moments under pressure", "method": {"name": "r²SCAN, from cells of slightly less and more volume with the shape and atoms relaxed, at 0 K", "program": "dft", "known_error": "In our tests of r²SCAN on nine mostly stiff crystals without moments, the gap's dE/d ln V was on average 1.0 eV from the measured one and its dE/dP 7 meV per GPa, though a soft crystal's error per GPa can be many times that, and those tests say nothing of a magnet's slopes."}, "notes": ["The remaining notes are on the crystal's structure and ground state.", "A crystal with this formula and space group has been made, but this one began from another, predicted structure, and needn't have the same arrangement of atoms.", "r²SCAN can choose the wrong magnetic order, or give one to a crystal that really has none."], "caution": "Some of these results are doubtful; see the notes after them.", "structure": {"cell": {"a": 6.315, "b": 7.158, "c": 7.373, "alpha": 74.16, "beta": 73.01, "gamma": 85.3}, "sites": [["Cu", "2i", 0.1857, 0.1869, 0.1611], ["Cu", "2i", 0.1921, 0.8021, 0.499], ["Mo", "2i", 0.218, 0.2348, 0.64], ["Mo", "2i", 0.2205, 0.7685, 0.9947], ["O", "2i", 0.1306, 0.1879, 0.4328], ["O", "2i", 0.1389, 0.8569, 0.7551], ["O", "2i", 0.1442, 0.8071, 0.2485], ["O", "2i", 0.1421, 0.1595, 0.9208], ["O", "2i", 0.2109, 0.5227, 0.0414], ["O", "2i", 0.2186, 0.4816, 0.5907], ["O", "2i", 0.4992, 0.1724, 0.0904], ["O", "2i", 0.5031, 0.8301, 0.4206]], "relaxed_in": "r²SCAN", "starting_structure": "a calculated one from the Open Quantum Materials Database"}, "values": {"gap_slope_with_pressure_meV_per_GPa": null, "gap_slope_with_log_volume_eV": null, "least_direct_gap_slope_with_log_volume_eV": null, "log_moment_slope_with_log_volume": -0.04, "hydrostatic_bulk_modulus_GPa": 51.6}, "measured": ["Measured on CuMoO4 (α, P-1): bulk modulus 67 GPa (powder, second-order Birch-Murnaghan fit, B0' fixed at 4, high-pressure XRD).", "Measured on CuMoO4 (γ, P-1): bulk modulus 68 GPa (powder, third-order Birch-Murnaghan fit, B0' = 3.1, high-pressure XRD)."], "ground_state": {"method": "r²SCAN", "program": "dft", "energy_above_hull_meV_per_atom": 16, "band_gap_eV": 1.36, "magnetic_order": "antiferromagnetic"}, "notes_on_the_results": {"notes": ["With 2% less and more volume (steps of 0.02 in ln V), and the shape and atoms relaxed, in the same magnetic order, the pressure changes by +1.21 and −0.85 GPa, which is a bulk modulus of 51.6 GPa. Each 1% of volume changes a by 0.06%, b by 0.89% and c by −0.03%, and the angles too.", "The r²SCAN gap changes by −86 meV when squeezed and by +70 meV when stretched. Those make no single slope. The squeezed side alone gives a dE/d ln V of 4.29 eV and the stretched side 3.48, and neither counts as a result.", "The least direct gap changes by −97 meV when squeezed and by +79 meV when stretched. Those make no single slope. The squeezed side alone gives a dE/d ln V of 4.84 eV and the stretched side 3.94, and neither counts as a result.", "The integral of the spin density's size, which is 0.16 μB per atom, changes by +0.09% when squeezed and by −0.06% when stretched, so d ln m/d ln V is −0.04.", "The remaining notes are on the crystal's structure and ground state.", "The crystal lies 16 meV per atom above another structure of this formula, a measured one (COD 1535336) in space group P-1 too but with its atoms arranged differently.", "Without a U, the gap in r²SCAN of a compound with moments on an open d shell can be several times too narrow."]}, "run_times": {"this_property": ["r²SCAN relaxation in a fixed cell, 11 runs (48 atoms, 72 k-points, spin-polarised): from 86 s (3 steps) to 4.0 min (5 steps) on 16 vCPUs, summing to 25 min.", "r²SCAN single point with band energies, 3 runs (48 atoms, 72 k-points, spin-polarised): from 48 s (bands at 37 k-points) to 80 s (bands at 41 k-points) on 16 vCPUs (AMD EPYC), summing to 3.3 min.", "Together these used 7.5 vCPU-hours."]}}